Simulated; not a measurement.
{"formula": "LaPt3Au9", "space_group": "C2/m", "property": "Bader charges", "method": {"name": "r²SCAN, with Bader's analysis of the density", "program": "our DFT code", "known_error": "In our tests on over 100 crystals, our DFT code's and VASP's mean charges of an element differed by 0.01 e in the median, and by about 0.3 e at most, in perchlorates, where our DFT code's match a calculation with all the electrons."}, "notes": ["A Bader charge is not an oxidation state: in a salt it's usually smaller, and in an alloy it also counts how the atoms share the space.", "Our own script averages the atoms' charges, and gives any maximum of the density on a bond between two like atoms of a non-metal or metalloid to those atoms.", "Electrons between the atoms, as in an electride, count as an atom's unless the density has a maximum there.", "The values leave out spin–orbit coupling."], "structure": {"cell": {"a": 5.689, "b": 13.029, "c": 7.101, "beta": 112.06}, "sites": [["La", "2a", 0, 0, 0], ["Pt", "2c", 0, 0, 0.5], ["Pt", "4e", 0.25, 0.25, 0], ["Au", "2d", 0, 0.5, 0.5], ["Au", "8j", 0.1084, 0.3912, 0.2162], ["Au", "8j", 0.1531, 0.1716, 0.3374]], "relaxed_in": "r²SCAN", "starting_structure": "a calculated one from the Alexandria database"}, "values": {"mean_charges_e": {"La": 1.88, "Pt": -0.23, "Au": -0.13}, "mean_basin_volumes_Å3": {"La": 20.5, "Pt": 17.5, "Au": 19.0}}, "ground_state": {"method": "r²SCAN", "program": "our DFT code", "energy_above_hull_meV_per_atom": 49, "magnetic_order": "none"}, "run_times": {"this_property": ["Our DFT code, r²SCAN single point with Bader charges (13 atoms, 420 k-points): 32 s on 16 vCPUs (Intel Xeon)."]}}